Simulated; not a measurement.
{"formula": "Ag7PbP3S12", "space_group": "P2_1/c", "property": "relaxed structure and ground state", "method": {"name": "r²SCAN", "program": "VASP 6.6.1", "in_general": "The crystal is relaxed with density functional theory in VASP, a plane-wave PAW code, using r²SCAN, a meta-GGA functional, with spin. DFT starts from a learned potential's guess (PET-MAD or PET-OMat) where that lies near the starting structure, and from the starting structure too where the guess goes far. A few collinear magnetic orders are tried wherever a moment survives, and the relaxation keeps the starting symmetry unless such an order lowers it. All this is at 0 K, for perfectly ordered crystals, without zero-point energy, spin–orbit coupling, a Hubbard U or long-range dispersion forces. VASP gives the energies, forces and stresses, and our own optimiser moves the atoms and the cell, with the stress corrected for the finite cutoff.", "caveats": ["Spin–orbit coupling, which is left out, may narrow this gap. In our tests on 186 insulators with lead, pooled over methods from PBE and r²SCAN to hybrids and G₀W₀, it took 0.3 eV off the gap in the median, and up to 1.4."]}, "structure": {"cell": {"a": 10.866, "b": 9.925, "c": 21.338, "beta": 119}, "sites": [["Ag", "4e", 0.0215, 0.1073, 0.4262], ["Ag", "4e", 0.0358, 0.6091, 0.5681], ["Ag", "4e", 0.3247, 0.1127, 0.2437], ["Ag", "4e", 0.3335, 0.7068, 0.0839], ["Ag", "4e", 0.356, 0.6383, 0.9163], ["Ag", "4e", 0.3824, 0.5151, 0.5302], ["Ag", "4e", 0.3835, 0.1032, 0.7547], ["Pb", "4e", 0.0719, 0.537, 0.286], ["P", "4e", 0.0282, 0.7444, 0.4172], ["P", "4e", 0.3135, 0.7477, 0.7311], ["P", "4e", 0.3341, 0.2487, 0.4052], ["S", "4e", 0.0854, 0.2473, 0.6924], ["S", "4e", 0.1083, 0.2461, 0.0434], ["S", "4e", 0.1207, 0.2354, 0.3522], ["S", "4e", 0.1411, 0.5637, 0.4354], ["S", "4e", 0.1752, 0.6043, 0.9596], ["S", "4e", 0.1998, 0.7118, 0.7831], ["S", "4e", 0.2408, 0.5823, 0.1673], ["S", "4e", 0.2848, 0.5902, 0.6609], ["S", "4e", 0.3801, 0.0689, 0.8709], ["S", "4e", 0.4094, 0.2447, 0.0131], ["S", "4e", 0.4269, 0.094, 0.3785], ["S", "4e", 0.4801, 0.24, 0.1949]], "relaxed_in": "r²SCAN", "starting_structure": "a measured one from the Crystallography Open Database", "before_relaxation": {"space_group": "P2_1/c", "cell": {"a": 10.74, "b": 9.899, "c": 21.078, "beta": 118.68}, "sites": [["Ag", "4e", 0.0198, 0.1054, 0.4298], ["Ag", "4e", 0.0321, 0.6089, 0.5712], ["Ag", "4e", 0.3215, 0.1099, 0.2414], ["Ag", "4e", 0.3365, 0.6953, 0.0858], ["Ag", "4e", 0.3581, 0.6426, 0.9187], ["Ag", "4e", 0.3824, 0.5097, 0.5307], ["Ag", "4e", 0.3886, 0.1053, 0.7566], ["Pb", "4e", 0.0662, 0.5434, 0.2809], ["P", "4e", 0.0272, 0.7434, 0.417], ["P", "4e", 0.3133, 0.7493, 0.732], ["P", "4e", 0.3305, 0.2486, 0.4052], ["S", "4e", 0.0863, 0.2434, 0.6935], ["S", "4e", 0.1126, 0.2418, 0.0444], ["S", "4e", 0.115, 0.2376, 0.3516], ["S", "4e", 0.1424, 0.567, 0.4332], ["S", "4e", 0.173, 0.6031, 0.9599], ["S", "4e", 0.1973, 0.7095, 0.7837], ["S", "4e", 0.2389, 0.5788, 0.1696], ["S", "4e", 0.286, 0.5947, 0.66], ["S", "4e", 0.3788, 0.0693, 0.8726], ["S", "4e", 0.4021, 0.2494, 0.0137], ["S", "4e", 0.4211, 0.092, 0.3771], ["S", "4e", 0.4795, 0.2376, 0.1927]]}}, "values": {"volume_Å3_per_atom": 21.88, "density_g_per_cm3": 4.75, "formation_energy_eV_per_atom": -0.309, "cohesive_energy_eV_per_atom": 3.28, "band_gap_eV": 2.03, "least_direct_gap_eV": 2.03, "magnetic_order": "none"}, "measured": ["The calculation began from the structure of COD 4344998 (Fan et al., Inorganic Chemistry, 2017, doi:10.1021/acs.inorgchem.6b02667)."], "notes_on_the_results": {"notes": ["Relaxed Ag₇PbP₃S₁₂: space group P2_1/c, 92 atoms in the primitive cell, 21.88 Å³ per atom, 4.75 g/cm³", "Neighbours: Ag1 and Ag3 have 4 S at 2.54 to 2.69 Å and 1 Ag at 2.87 to 2.90 Å [AgS₄, with angles of 92 to 124°]. Ag2 has 4 S (3 at 2.47 to 2.55 and 1 at 3.31 Å) and 1 Ag at 2.90 Å [AgS₄, with angles of 76 to 137°; 1 more S at 3.56 Å]. Ag4 has 4 S at 2.57 to 2.81 Å and 1 Ag at 3.13 Å [AgS₄, with angles of 73 to 132°]. Ag5 has 4 S at 2.53 to 2.68 Å [AgS₄, with angles of 92 to 125°]. Ag6 has 3 S (1 at 2.46, 1 at 2.47 and 1 at 2.64 Å) and 1 Ag at 3.13 Å [AgS₃, flat, with angles of 101, 103 and 156°]. Ag7 has 5 S (3 at 2.52 to 2.54 and 2 at 3.16 to 3.18 Å) and 1 Ag at 2.87 Å [1 more S at 3.66 Å]. Pb has 6 S at 2.87 to 3.31 Å [2 more S at 3.50 to 3.57 Å]. P1, P2 and P3 have 4 S at 2.03 to 2.10 Å. S1 has 1 P at 2.05 Å, 2 Ag at 2.67 and 3.18 Å and 1 Pb at 2.91 Å. S2, S10 and S12 have 1 P at 2.03 to 2.04 Å and 2 Ag at 2.52 to 2.69 Å. S3 has 1 P at 2.03 Å, 2 Ag at 2.63 and 3.31 Å and 2 Pb at 3.24 and 3.31 Å. S4 and S9 have 1 P at 2.10 Å, 2 Ag at 2.46 to 2.55 Å and 1 Pb at 2.91 to 3.12 Å. S5, S7 and S11 have 1 P at 2.06 to 2.07 Å and 3 Ag at 2.54 to 2.73 Å. S6 has 1 P at 2.05 Å, 1 Ag at 2.61 Å and 1 Pb at 2.87 Å. S8 has 1 P at 2.08 Å and 4 Ag (3 at 2.47 to 2.81 and 1 at 3.16 Å). The shortest Ag–P distance is 3.28 Å and Pb–P 3.68 Å.", "DFT ends in this structure both from the starting structure and from a learned potential's guess.", "Formation energy: −0.309 eV per atom, from fcc Ag (space group Fm-3m), fcc Pb (space group Fm-3m), black P (space group Cmce; measured enthalpies usually start from red P or else from white P, which lies higher) and orthorhombic S₈ (space group Fddd).", "Magnetism: no moments survive from a start with parallel spins.", "Band gap (r²SCAN): 2.03 eV, direct, at the zone-boundary point k = (0.5, 0, 0). The valence bands are as high at Γ, to within 0.01 eV. Spin–orbit coupling, which is left out, may narrow this gap. In our tests on 186 insulators with lead, pooled over methods from PBE and r²SCAN to hybrids and G₀W₀, it took 0.3 eV off the gap in the median, and up to 1.4. Here k is in the reciprocal axes of the conventional cell."]}, "run_times": {"this_calculation": ["The learned potential PET-MAD, first guess at the structure, which DFT may not use (92 atoms): 18 s on 4 vCPUs (Intel Xeon).", "VASP, r²SCAN single point, 2 runs (92 atoms, 4 k-points, spin-polarised, light settings): 65 to 67 min each on 16 vCPUs (AMD EPYC).", "VASP, r²SCAN single point (92 atoms, 12 k-points): 66 min on 32 vCPUs (AMD EPYC).", "The learned potential PET-OMat, finite-difference Hessian to precondition DFT's relaxation, 2 runs (92 atoms): 29 to 41 s each on 4 vCPUs.", "VASP, r²SCAN relaxation, 2 runs (92 atoms, 4 k-points, 4 steps): 75 min to 2.0 h each on 32 vCPUs (AMD EPYC).", "VASP, r²SCAN single point with band energies, unfinished (92 atoms, 8 k-points): 5.5 h on 32 vCPUs (AMD EPYC).", "VASP, r²SCAN single point with band energies (92 atoms, 12 k-points, bands at 72 k-points): 6.4 h on 32 vCPUs (AMD EPYC).", "Together these used 555 vCPU-hours."]}}